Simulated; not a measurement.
{"formula": "Tl2HfSe3", "space_group": "P2_1/m", "property": "point defect", "of": {"defect": "interstitial Se"}, "method": {"name": "HSE06 supercell at one k-point, with the atoms held where r²SCAN+rVV10 left them after a search in PBEsol, and corrected for its size", "program": "VASP 6.6.1, with our DFT code for the band gap and the permittivities, our DFT code for the step to the valence-band top, and pydefect 0.10.1 for the correction", "known_error": "This sort of defect wasn't checked systematically, but donors' levels deeper than 0.1 eV were 0.3 eV from measured ones on average, and anion vacancies' 0.5 eV. Any check of this hybrid's levels against measurement, here or in the notes, used r²SCAN's step from the supercell's highest filled level to the valence-band top. None was repeated with the hybrid's own step, which is used here. That step is calculated in our DFT code, and is taken to be the same in VASP."}, "notes": ["Charges from 0 to −2 were calculated, in a supercell of 48 atoms whose images lie 11.3 Å apart. There, at one mean-value k-point, away from Γ, VASP relaxed nine defect structures with PBEsol, and then, with r²SCAN+rVV10, the best at each charge that the defect held. A relaxation stops, often at its first step in the second functional, once it is predicted to gain under 4 meV more in the first or 8 meV in the second, and that gain is counted. One that runs out of steps may have up to 50 meV left. The size correction (after Kumagai and Oba) uses a static permittivity of 21 to 29 by axis.", "Only its likeliest places were calculated, so a lower one may have been missed. Only the nearest neighbours are listed, so longer bonds may be left out.", "The remaining notes are on the crystal's structure and ground state.", "Without spin–orbit coupling, a narrow gap in r²SCAN+rVV10 of a compound of Sb, Te, Hg or Tl can be too wide as well as too narrow.", "With spin–orbit coupling a gap in r²SCAN+rVV10 is usually too narrow, so it needn't be nearer the real one than the gap without."], "values": {"host_band_gap_eV": 1.02, "stable_charges": [0, -2], "further_charges_may_be_stable": true, "transition_levels": [{"charges": "0/-2", "above_valence_band_eV": 0.8, "below_conduction_band_eV": 0.22}]}, "structure": {"cell": {"a": 8.146, "b": 3.882, "c": 10.623, "beta": 97.39}, "sites": [["Tl", "2e", 0.0639, 0.25, 0.1587], ["Tl", "2e", 0.7504, 0.25, 0.5038], ["Hf", "2e", 0.4101, 0.25, 0.8345], ["Se", "2e", 0.1307, 0.25, 0.69], ["Se", "2e", 0.4526, 0.25, 0.2891], ["Se", "2e", 0.6913, 0.25, 0.0139]], "relaxed_in": "r²SCAN+rVV10", "starting_structure": "a measured one from the Crystallography Open Database"}, "ground_state": {"method": "r²SCAN+rVV10", "program": "our DFT code", "energy_above_hull_meV_per_atom": 0, "magnetic_order": "none"}, "notes_on_the_results": {"notes": ["VASP then ran HSE06 on three of the defect's structures and on the perfect cell, with the atoms held. Those are the states that were stable in r²SCAN or might become so, and the hybrid hasn't tested any other charge. The valence-band top is the perfect cell's highest level, moved by HSE06's own step from its k-point to the true top, and the gap of 1.0 eV is HSE06's by our DFT code. These values leave out spin–orbit coupling, which narrows the ground state's gap by 0.13 eV. The step from the perfect cell's highest filled level to the valence-band top is 0.38 eV, by two HSE06 runs in our DFT code on r²SCAN+rVV10's structures: the perfect supercell at its one k-point, and the crystal's own cell on a k-mesh. Having only one k-point shifts that level, usually downwards through the exact exchange, and counting the step from it cancels that error.", "As the Fermi level rises through the gap, the defect's charge goes from 0 to −2. (0/−2) lies 0.80 eV above the valence-band top and 0.22 eV below the conduction-band bottom. It takes more than one electron at once (negative U), and there the charge −1 lies 0.30 eV higher. No positive state was found to be stable in the gap.", "Counting from the valence-band top, the study from r²SCAN+rVV10's energies, in the same gap, has (0/−2) at 0.69 eV.", "At a charge of −2, it has 4 Tl at 2.72 to 3.09 Å and 2 Se at 3.22 to 3.25 Å, and 2 Tl atoms have moved 0.7 Å away from it. At a charge of 0, it has 1 Se at 2.38 Å and 1 Hf at 2.81 Å, and one Se atom has moved 0.8 Å away from it.", "At a charge of −2 at least one starting structure didn't settle, or rearranged the whole cell, and is left out. No run was made at a positive charge, since the search stops where PBEsol shows no level of the defect's own for more holes, so such a state isn't ruled out. That near the conduction-band bottom, and at so high a charge, (0/−2) may not lie in the gap at all, given the error of the correction for the cell's size."]}, "run_times": {"this_property": ["Our DFT code, r²SCAN single point, 2 runs (12 atoms): 16 s (30 k-points) and 35 s (120 k-points) on 4 vCPUs (AMD EPYC).", "Our DFT code, r²SCAN single point with band energies (12 atoms, 72 k-points, bands at 137 k-points): 18 s on 16 vCPUs (AMD EPYC).", "Our DFT code, r²SCAN single point with band energies (12 atoms, 72 k-points, bands at 28 k-points): 30 s on 4 vCPUs (AMD EPYC).", "Our DFT code, HSE06 single point with band energies (12 atoms, 48 k-points, bands at 1 k-point): 3.3 min on 16 vCPUs (AMD EPYC).", "Our DFT code, r²SCAN single point with band energies (12 atoms, 70 k-points, bands at 4 k-points): 19 s on 4 vCPUs (AMD EPYC).", "Our DFT code, r²SCAN DFPT Γ-point phonons, permittivity and Born charges with their ground state (12 atoms, 72 k-points, 270-point k-mesh for the density and further k-points of its own for the field's response): 11 s on one H100 GPU.", "pydefect, finite-size charge corrections, 8 runs: 2 s each on 4 vCPUs, summing to 16 s.", "Our DFT code, HSE06 single point of the perfect supercell for the step to the valence-band top (48 atoms, 1 k-point): 13 s on 16 vCPUs (Intel Xeon).", "Our DFT code, HSE06 single point with band edges for the step to the valence-band top (12 atoms, 63 k-points): 18 s on 16 vCPUs (Intel Xeon).", "Its runs, timed or not, include those on the perfect crystal, and the semilocal search for the defect's structures."]}}